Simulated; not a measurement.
{"material": "amorphous Nd₂O₃ on monolayer MoTe₂", "family": "amorphous insulators on monolayer channels", "design": {"channel": "MoTe2", "host": "Nd", "guest": null, "share": 0.5, "nitrogen": 0}, "what": "one periodic stack of amorphous Nd₂O₃ and monolayer MoTe₂, with two interfaces", "formula": "Mo12Nd50H8O79Te24", "method": "A stack is periodic, with one perfect trigonal prismatic sheet of 12 formula units between the two faces of a film of the insulator. The film was melted and quenched alone by the learned potential PET-MAD, with every mass set to 25 u, and four hydrogens on each face, which extra anions balance (two H₂O in an oxide). Restraints kept it within 21 Å, the anions apart, and each hydrogen on an anion near its face. That potential, with D3's dispersion, laid the sheet on the film and set the stack's height. Then r²SCAN+rVV10 relaxed its atoms for up to about eight steps at Γ, and r²SCAN at one other k-point lined up the sheet and the film's middle by the potentials at their atoms. The insulator's edges are medians over 6 cells of the glass alone, which PET-MAD quenched and r²SCAN relaxed. They are from PBE0 with 1/ε∞ of exact exchange, in one snapshot of PET-MAD's zero-point and 300 K vibrations. The sheet is cut from the 2H crystal, as r²SCAN+rVV10 relaxes that. Its edges are the free sheet's in HSE06, each moved as spin–orbit coupling moves r²SCAN's. The code is our DFT code, but for the crystal, the spin–orbit shifts and the glass's ε∞, which are VASP's.", "check_against_measurements": {"summary": "This method failed its check, against 20 barriers for holes by photoemission on MoS₂ and WS₂ of one or more layers. A change of insulator was 1.31 eV off (root mean square), where 0.5 was allowed and predicting no change gives 1.28. The values were 1.0 eV off, and the worst, one each of TiO₂ and ZnO, 2.5 eV. Three changes of channel on silica were 0.95 eV off, against 0.57. Six conduction edges by internal photoemission were from 0.4 eV too low to 1.4 eV too high. These figures are from before hydrogen was tethered to the anions in the melt. The channel's gap, which the barrier for electrons subtracts, is unchecked, as are the density, the permittivity and the bonds.", "properties": {}}, "known_limit": "Where our DFT code holds a lanthanide's 4f shell in the core, it uses pslibrary's PAW files with an added f projector. That projector was set by agreement with VASP, so a repeat in VASP isn't wholly independent.", "caveats": ["The barriers rest on the dipoles of the film's faces, which the potential and the assumed amount of hydrogen set, and the standard errors leave that out. The potential feels no long-range field, and nothing keeps a film unpolarised. So a stack's barriers are for the film's middle, between faces whose own can differ by 2 eV. An insulator that is grown on a sheet may meet it quite differently, and its screening of the sheet's gap isn't included.", "A stack has a gap if r²SCAN gives it over 0.3 eV at its one k-point. The others are averaged in, and the mean is unsound if they are the majority.", "The learned potential treated Nd as La. DFT has Nd with its 4f shell in the core, so the edges leave out any 4f levels.", "By our own rule, a cell is partly crystallised if its cations' strongest Bragg peak is over half a perfect crystal's. Glassy ones have 0.15 to 0.4 of it, and some lie between.", "The hybrid's gaps of these glasses can miss those of real films by about 2 eV either way. Silica's is 9.9 eV against a measured 8.9 (Afanas'ev and Stesmans, 2000).", "The quick quench leaves defects in some films, such as molecules of water, or silicon with under four anions."], "this_stack": {"electron_barrier_ev": 3.467, "hole_barrier_ev": 0.112, "r2scan_gap_at_one_k_point_ev": 0.302}, "mean_of_all_stacks": {"electron_barrier_ev": 2.948, "hole_barrier_ev": 0.632, "percent_with_a_gap": 93.75}, "partly_crystallised": false, "strongest_bragg_peak_of_the_cations": 0.302, "closest_pair_across_without_hydrogen": {"atoms": "Te–O", "angstrom": 3.27}, "hydrogens_on_no_anion": 0, "quench_ps": 15.3, "structure_from_learned_potential": {"lattice_angstrom": [[12.271, 0.0, 0.0], [-6.135, 10.627, 0.0], [0.0, 0.0, 25.863]], "sites_fractional": [["Mo", 0.1719, 0.6542, 0.0652], ["Te", 0.8433, 0.3219, 0.9956], ["Te", 0.8417, 0.3215, 0.1334], ["Mo", 0.3409, 0.9891, 0.0648], ["Te", 0.0063, 0.6537, 0.9947], ["Te", 0.0074, 0.6553, 0.1358], ["Mo", 0.1756, 0.1553, 0.0637], ["Te", 0.8398, 0.8196, 0.9942], ["Te", 0.8401, 0.8216, 0.1345], ["Mo", 0.3398, 0.4875, 0.0646], ["Te", 0.0086, 0.1551, 0.9939], ["Te", 0.0084, 0.1551, 0.1306], ["Mo", 0.5036, 0.8184, 0.0643], ["Te", 0.1748, 0.4895, 0.9942], ["Te", 0.1739, 0.4885, 0.1341], ["Mo", 0.5043, 0.3182, 0.0654], ["Te", 0.1702, 0.9853, 0.996], ["Te", 0.1735, 0.9878, 0.1337], ["Mo", 0.6729, 0.6585, 0.0656], ["Te", 0.3412, 0.3215, 0.9945], ["Te", 0.3402, 0.32, 0.1335], ["Mo", 0.8416, 0.9861, 0.0631], ["Te", 0.5054, 0.6536, 0.9952], ["Te", 0.5048, 0.6546, 0.135], ["Mo", 0.6739, 0.1572, 0.064], ["Te", 0.3384, 0.8205, 0.9957], ["Te", 0.3396, 0.822, 0.1342], ["Mo", 0.8449, 0.489, 0.0657], ["Te", 0.5066, 0.1558, 0.9955], ["Te", 0.5074, 0.1543, 0.1347], ["Mo", 0.0041, 0.8186, 0.0652], ["Te", 0.6738, 0.4871, 0.9996], ["Te", 0.6741, 0.4888, 0.1336], ["Mo", 0.0097, 0.3238, 0.0638], ["Te", 0.6722, 0.9866, 0.9946], ["Te", 0.6736, 0.9874, 0.1301], ["O", 0.8925, 0.066, 0.4843], ["Nd", 0.796, 0.4852, 0.4246], ["O", 0.3168, 0.0335, 0.8767], ["O", 0.7219, 0.9677, 0.6064], ["O", 0.2116, 0.2322, 0.7994], ["O", 0.4496, 0.8719, 0.5726], ["O", 0.9023, 0.9524, 0.8312], ["Nd", 0.096, 0.5976, 0.7332], ["Nd", 0.1646, 0.5543, 0.441], ["Nd", 0.696, 0.25, 0.7298], ["O", 0.6721, 0.6268, 0.8907], ["Nd", 0.4795, 0.8986, 0.757], ["Nd", 0.9294, 0.4177, 0.8404], ["O", 0.9426, 0.1271, 0.7124], ["O", 0.2173, 0.7221, 0.4968], ["Nd", 0.9965, 0.3171, 0.6619], ["O", 0.9799, 0.6446, 0.5556], ["O", 0.9821, 0.3238, 0.4368], ["O", 0.6794, 0.9218, 0.7779], ["Nd", 0.8842, 0.1269, 0.7989], ["Nd", 0.6578, 0.6025, 0.3229], ["O", 0.4095, 0.2486, 0.5635], ["O", 0.6187, 0.392, 0.7398], ["O", 0.7186, 0.4082, 0.5098], ["Nd", 0.8928, 0.2877, 0.3558], ["Nd", 0.0175, 0.657, 0.3188], ["Nd", 0.7831, 0.8455, 0.4621], ["Nd", 0.7516, 0.9265, 0.6917], ["O", 0.8335, 0.7907, 0.6931], ["O", 0.5662, 0.0935, 0.2726], ["O", 0.6266, 0.0431, 0.6944], ["O", 0.9155, 0.3605, 0.7393], ["Nd", 0.1521, 0.1618, 0.6996], ["O", 0.2874, 0.4112, 0.2494], ["O", 0.4095, 0.4028, 0.711], ["O", 0.1791, 0.4536, 0.7325], ["O", 0.141, 0.8928, 0.3264], ["Nd", 0.5024, 0.3289, 0.6417], ["O", 0.192, 0.8721, 0.6118], ["Nd", 0.9278, 0.0354, 0.5693], ["O", 0.0357, 0.5115, 0.6392], ["Nd", 0.5547, 0.756, 0.5807], ["Nd", 0.0687, 0.2606, 0.2568], ["O", 0.0425, 0.749, 0.7011], ["O", 0.4653, 0.9095, 0.845], ["Nd", 0.6722, 0.7925, 0.8419], ["Nd", 0.8432, 0.4363, 0.5873], ["Nd", 0.3541, 0.9298, 0.2946], ["O", 0.3292, 0.1386, 0.6699], ["Nd", 0.4013, 0.2419, 0.7693], ["O", 0.5625, 0.7262, 0.6785], ["O", 0.3932, 0.1448, 0.3293], ["O", 0.0224, 0.9094, 0.5356], ["O", 0.1232, 0.1686, 0.3172], ["O", 0.1428, 0.1889, 0.532], ["Nd", 0.421, 0.9141, 0.4878], ["Nd", 0.2228, 0.0541, 0.5705], ["O", 0.7134, 0.6759, 0.786], ["O", 0.6637, 0.7504, 0.3848], ["Nd", 0.3441, 0.3039, 0.3271], ["O", 0.4943, 0.8305, 0.2921], ["O", 0.5067, 0.2934, 0.8426], ["O", 0.8925, 0.5672, 0.7966], ["Nd", 0.0446, 0.7715, 0.4852], ["O", 0.4944, 0.4378, 0.4946], ["O", 0.4402, 0.5209, 0.3374], ["Nd", 0.5515, 0.13, 0.8593], ["O", 0.0299, 0.976, 0.4131], ["O", 0.5573, 0.3976, 0.2723], ["O", 0.0733, 0.8357, 0.8488], ["Nd", 0.1003, 0.2037, 0.4485], ["O", 0.8698, 0.7248, 0.3102], ["O", 0.8391, 0.44, 0.3321], ["Nd", 0.6783, 0.5792, 0.5404], ["O", 0.4855, 0.0989, 0.7695], ["O", 0.3286, 0.5883, 0.5851], ["Nd", 0.7711, 0.1698, 0.4822], ["O", 0.7094, 0.2561, 0.409], ["O", 0.8575, 0.2367, 0.2588], ["Nd", 0.9454, 0.7816, 0.7733], ["O", 0.1418, 0.5717, 0.8288], ["O", 0.352, 0.6583, 0.3945], ["O", 0.0242, 0.2953, 0.8459], ["Nd", 0.6159, 0.079, 0.6048], ["O", 0.3012, 0.0178, 0.4868], ["Nd", 0.2274, 0.4321, 0.8153], ["O", 0.6653, 0.2792, 0.6399], ["O", 0.8477, 0.2367, 0.5762], ["O", 0.3046, 0.2357, 0.4144], ["Nd", 0.2353, 0.794, 0.8572], ["O", 0.5717, 0.1219, 0.5179], ["Nd", 0.6114, 0.2606, 0.3257], ["O", 0.7449, 0.2039, 0.8172], ["Nd", 0.4981, 0.2552, 0.4841], ["O", 0.7443, 0.374, 0.8898], ["O", 0.579, 0.6948, 0.4958], ["O", 0.4476, 0.6008, 0.8376], ["Nd", 0.6827, 0.4888, 0.8272], ["O", 0.0202, 0.6241, 0.4092], ["O", 0.7572, 0.5567, 0.626], ["O", 0.1028, 0.4139, 0.319], ["O", 0.2544, 0.8093, 0.7731], ["Nd", 0.9509, 0.7777, 0.6209], ["O", 0.2861, 0.7192, 0.6814], ["Nd", 0.6868, 0.0074, 0.2604], ["Nd", 0.4627, 0.5492, 0.4306], ["O", 0.1433, 0.9985, 0.7572], ["Nd", 0.6521, 0.5965, 0.6969], ["O", 0.2109, 0.7119, 0.2858], ["O", 0.6303, 0.954, 0.4614], ["O", 0.9034, 0.0187, 0.2503], ["O", 0.7589, 0.052, 0.342], ["O", 0.8216, 0.6736, 0.4641], ["Nd", 0.245, 0.9213, 0.6993], ["Nd", 0.5618, 0.8765, 0.3799], ["O", 0.3992, 0.9388, 0.3848], ["Nd", 0.3121, 0.6015, 0.3038], ["O", 0.1824, 0.326, 0.6368], ["Nd", 0.3442, 0.5397, 0.6737], ["O", 0.7783, 0.7972, 0.5648], ["O", 0.6107, 0.4432, 0.3808], ["Nd", 0.3124, 0.3966, 0.5529], ["O", 0.0523, 0.015, 0.6346], ["Nd", 0.2524, 0.0258, 0.399], ["Nd", 0.9775, 0.9411, 0.3276], ["Nd", 0.2108, 0.6933, 0.5936], ["O", 0.2551, 0.4355, 0.4693], ["Nd", 0.1197, 0.0379, 0.8485], ["O", 0.5088, 0.5154, 0.6074], ["H", 0.3429, 0.4275, 0.2205], ["H", 0.9092, 0.9803, 0.2185], ["H", 0.5564, 0.3871, 0.2354], ["H", 0.8485, 0.298, 0.2389], ["H", 0.4744, 0.5684, 0.8661], ["H", 0.6634, 0.6093, 0.9271], ["H", 0.7328, 0.4031, 0.9228], ["H", 0.322, 0.0592, 0.9123]]}, "structure_after_r2scan": {"lattice_angstrom": [[12.271, 0.0, 0.0], [-6.135, 10.627, 0.0], [0.0, 0.0, 25.863]], "sites_fractional": [["Mo", 0.1752, 0.6583, 0.0637], ["Te", 0.8426, 0.3093, 0.9902], ["Te", 0.8426, 0.3112, 0.135], ["Mo", 0.3561, 0.9763, 0.0634], ["Te", 0.0097, 0.6447, 0.9906], ["Te", 0.0083, 0.643, 0.1362], ["Mo", 0.1761, 0.1571, 0.0628], ["Te", 0.8416, 0.81, 0.9909], ["Te", 0.8422, 0.8101, 0.1364], ["Mo", 0.3563, 0.4767, 0.0635], ["Te", 0.0084, 0.1424, 0.9904], ["Te", 0.0104, 0.1448, 0.1341], ["Mo", 0.493, 0.7954, 0.0643], ["Te", 0.1759, 0.4776, 0.999], ["Te", 0.1746, 0.4767, 0.1272], ["Mo", 0.4937, 0.2942, 0.0631], ["Te", 0.174, 0.975, 0.9993], ["Te", 0.1753, 0.9763, 0.1274], ["Mo", 0.6748, 0.6594, 0.0643], ["Te", 0.3424, 0.3106, 0.9904], ["Te", 0.3426, 0.3083, 0.135], ["Mo", 0.856, 0.976, 0.0637], ["Te", 0.5081, 0.6446, 0.9915], ["Te", 0.5072, 0.6428, 0.1366], ["Mo", 0.6757, 0.1579, 0.0634], ["Te", 0.3417, 0.8097, 0.9911], ["Te", 0.3408, 0.8105, 0.1366], ["Mo", 0.8578, 0.4771, 0.063], ["Te", 0.5091, 0.1426, 0.9909], ["Te", 0.5087, 0.1432, 0.136], ["Mo", 0.9933, 0.795, 0.0637], ["Te", 0.6747, 0.4773, 0.002], ["Te", 0.6753, 0.476, 0.1274], ["Mo", 0.9947, 0.2964, 0.0627], ["Te", 0.6747, 0.9756, 0.9996], ["Te", 0.6752, 0.9771, 0.1278], ["O", 0.8883, 0.0668, 0.4864], ["Nd", 0.803, 0.4851, 0.4324], ["O", 0.2986, 0.0466, 0.8725], ["O", 0.7239, 0.9679, 0.6043], ["O", 0.2136, 0.2352, 0.7897], ["O", 0.4541, 0.8789, 0.5748], ["O", 0.8836, 0.9584, 0.831], ["Nd", 0.0986, 0.6061, 0.7266], ["Nd", 0.1717, 0.5609, 0.4497], ["Nd", 0.6835, 0.2429, 0.7261], ["O", 0.6708, 0.6233, 0.886], ["Nd", 0.4627, 0.8887, 0.7475], ["Nd", 0.9266, 0.4154, 0.827], ["O", 0.9313, 0.123, 0.7094], ["O", 0.226, 0.7315, 0.5011], ["Nd", 0.9991, 0.3224, 0.661], ["O", 0.9871, 0.6466, 0.5576], ["O", 0.9787, 0.3324, 0.4412], ["O", 0.6597, 0.9119, 0.773], ["Nd", 0.8639, 0.1229, 0.7933], ["Nd", 0.6705, 0.6038, 0.3341], ["O", 0.4061, 0.2414, 0.5674], ["O", 0.6213, 0.3939, 0.7358], ["O", 0.7206, 0.4174, 0.5158], ["Nd", 0.9021, 0.3059, 0.3598], ["Nd", 0.0252, 0.6685, 0.33], ["Nd", 0.8001, 0.848, 0.4646], ["Nd", 0.7416, 0.9226, 0.6884], ["O", 0.8306, 0.7958, 0.6874], ["O", 0.5618, 0.0982, 0.2814], ["O", 0.6161, 0.0393, 0.6922], ["O", 0.9017, 0.3464, 0.7369], ["Nd", 0.1416, 0.1647, 0.6977], ["O", 0.283, 0.4151, 0.2498], ["O", 0.4265, 0.4297, 0.712], ["O", 0.1745, 0.4575, 0.7273], ["O", 0.1424, 0.8923, 0.3421], ["Nd", 0.4999, 0.3296, 0.6418], ["O", 0.2017, 0.8857, 0.6082], ["Nd", 0.9269, 0.0381, 0.5697], ["O", 0.0432, 0.5196, 0.6389], ["Nd", 0.5551, 0.7634, 0.5736], ["Nd", 0.0713, 0.2547, 0.2623], ["O", 0.0394, 0.749, 0.6916], ["O", 0.4367, 0.8985, 0.8382], ["Nd", 0.6701, 0.7833, 0.8322], ["Nd", 0.8438, 0.442, 0.591], ["Nd", 0.361, 0.9285, 0.3151], ["O", 0.3294, 0.1573, 0.6805], ["Nd", 0.4107, 0.264, 0.766], ["O", 0.5602, 0.7277, 0.6706], ["O", 0.3964, 0.1501, 0.3434], ["O", 0.0181, 0.9119, 0.53], ["O", 0.1401, 0.1497, 0.3059], ["O", 0.1396, 0.1922, 0.5339], ["Nd", 0.4205, 0.9286, 0.4915], ["Nd", 0.2156, 0.0583, 0.5664], ["O", 0.714, 0.6703, 0.779], ["O", 0.7074, 0.783, 0.3793], ["Nd", 0.3483, 0.3074, 0.3244], ["O", 0.4971, 0.8321, 0.3046], ["O", 0.5207, 0.301, 0.841], ["O", 0.8981, 0.5685, 0.7832], ["Nd", 0.049, 0.7665, 0.4882], ["O", 0.4855, 0.4294, 0.5009], ["O", 0.4521, 0.527, 0.3388], ["Nd", 0.5262, 0.1133, 0.8472], ["O", 0.0277, 0.0022, 0.4126], ["O", 0.563, 0.3967, 0.2812], ["O", 0.0585, 0.8339, 0.841], ["Nd", 0.0907, 0.2162, 0.4531], ["O", 0.8789, 0.7259, 0.3084], ["O", 0.8403, 0.4471, 0.3386], ["Nd", 0.6724, 0.58, 0.539], ["O", 0.4693, 0.0952, 0.7628], ["O", 0.3324, 0.5939, 0.5836], ["Nd", 0.7594, 0.1549, 0.4763], ["O", 0.7014, 0.2628, 0.417], ["O", 0.867, 0.2379, 0.2636], ["Nd", 0.9391, 0.7729, 0.7623], ["O", 0.1383, 0.5745, 0.8225], ["O", 0.3485, 0.6446, 0.3989], ["O", 0.0189, 0.2909, 0.8377], ["Nd", 0.628, 0.0856, 0.6039], ["O", 0.3108, 0.0414, 0.4856], ["Nd", 0.2196, 0.4308, 0.8075], ["O", 0.6607, 0.2809, 0.6388], ["O", 0.8555, 0.2436, 0.5864], ["O", 0.2924, 0.2656, 0.4093], ["Nd", 0.2174, 0.7888, 0.8467], ["O", 0.5817, 0.1293, 0.5207], ["Nd", 0.61, 0.2615, 0.3378], ["O", 0.7306, 0.2028, 0.8164], ["Nd", 0.5091, 0.259, 0.4904], ["O", 0.8022, 0.4423, 0.8881], ["O", 0.5803, 0.6882, 0.486], ["O", 0.4354, 0.5917, 0.8354], ["Nd", 0.6949, 0.4928, 0.8204], ["O", 0.0245, 0.6191, 0.4165], ["O", 0.7589, 0.5638, 0.6219], ["O", 0.1106, 0.3966, 0.3258], ["O", 0.2373, 0.8154, 0.7641], ["Nd", 0.9497, 0.7824, 0.6165], ["O", 0.3011, 0.7262, 0.6831], ["Nd", 0.6862, 0.015, 0.2811], ["Nd", 0.4428, 0.5148, 0.433], ["O", 0.1105, 0.9873, 0.7502], ["Nd", 0.6499, 0.6004, 0.6897], ["O", 0.2133, 0.7112, 0.2961], ["O", 0.6163, 0.942, 0.469], ["O", 0.8882, 0.0152, 0.2597], ["O", 0.7579, 0.0838, 0.3589], ["O", 0.8332, 0.676, 0.4651], ["Nd", 0.2325, 0.9362, 0.696], ["Nd", 0.5511, 0.8409, 0.3929], ["O", 0.4083, 0.9284, 0.3972], ["Nd", 0.3114, 0.5966, 0.3118], ["O", 0.1862, 0.3289, 0.6368], ["Nd", 0.3475, 0.5472, 0.6704], ["O", 0.7757, 0.8002, 0.5598], ["O", 0.6143, 0.4487, 0.3937], ["Nd", 0.311, 0.396, 0.5563], ["O", 0.0571, 0.0152, 0.6319], ["Nd", 0.2405, 0.052, 0.4049], ["Nd", 0.9755, 0.9368, 0.3305], ["Nd", 0.2205, 0.7058, 0.5954], ["O", 0.2484, 0.434, 0.4762], ["Nd", 0.103, 0.0336, 0.8348], ["O", 0.5089, 0.5142, 0.6073], ["H", 0.3498, 0.4381, 0.2253], ["H", 0.8873, 0.9707, 0.2288], ["H", 0.5763, 0.3844, 0.2455], ["H", 0.8539, 0.3042, 0.2509], ["H", 0.468, 0.5573, 0.8607], ["H", 0.6629, 0.58, 0.918], ["H", 0.7822, 0.469, 0.9199], ["H", 0.3314, 0.1181, 0.8956]]}, "definitions": "The barrier for holes is the channel's valence edge less the insulator's, and that for electrons is the insulator's conduction edge less the channel's. By our own rule, the glass's valence edge passes over one filled level for every 20 anions, which in oxides usually puts it 0.2 to 0.7 eV under the highest, and with nitrogen can put it further. Its conduction edge passes over up to as many empty levels that are spread over fewer than ten atoms.", "run_times": ["r²SCAN and HSE06 on the channel in our DFT code, 2 runs (3 to 12 atoms): 17 to 235 s each on 16 vCPUs (AMD EPYC, Intel Xeon).", "melt, quench and vibrations of the glass with PET-MAD, 6 runs (95 atoms): 1,860 to 2,078 s each on 4 vCPUs (AMD EPYC).", "r²SCAN relaxation of the glass in our DFT code, 6 runs (95 atoms): 143 to 691 s each on 16 vCPUs (AMD EPYC, Intel Xeon).", "levels of the glass in our DFT code, once with HSE06 and twice with dielectric-dependent PBE0, 6 runs (95 atoms): 255 to 420 s each on 16 vCPUs (AMD EPYC, Intel Xeon).", "melt and quench of the film with PET-MAD, 16 runs (137 atoms): 1,646 to 2,741 s each on 4 vCPUs (AMD EPYC).", "relaxation of the sheet on the film with PET-MAD and D3, 16 runs (173 atoms): 263 to 683 s each on 4 vCPUs (AMD EPYC, Intel Xeon).", "r²SCAN+rVV10 relaxation of the stack in our DFT code, 16 runs (173 atoms): 135 to 342 s each on 16 vCPUs (AMD EPYC, Intel Xeon)."]}